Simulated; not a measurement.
{"fragment": "H", "formula": "H", "covered_by": "F*, 14 in the cell, or 12.8 a nm²", "face": "Ir(211)", "about": "Part of a network of reactions for the thermal atomic layer deposition of Ir on itself. The slab was cut from the crystal at rev-vdW-DF2's lattice (a = 3.859 Å), and is 8.5 Å thick, with its lowest 50% of atoms held. It has (111) terraces three atoms wide, between (100) steps. In rev-vdW-DF2's tests of this slab with Cl, CO and an adatom, a finer k-mesh than the energies' moved an energy of adsorption by up to 0.008 eV (0.4%), a wider cell (where the site was the same) by 0.009 eV (0.5%), and more held layers by 0.02 eV (1.2%), where the percentages are of those energies' mean size.", "method": "Plane-wave PAW DFT in our DFT code. rev-vdW-DF2 made the structures and vibrations, from starts that learned potentials proposed, and r²SCAN+rVV10, optB88-vdW and RPBE are single points on those structures. optB88-vdW is close kin to rev-vdW-DF2, so their agreement shows little. RPBE has no dispersion, so it binds large fragments too weakly, to the slab and to each other. A star marks what is adsorbed. Energies are electronic, with no zero-point energy unless they say so. PET-MAD ran with D3 dispersion. The slab is Ir72, with its lowest 36 atoms held, in a cell of 1.09 nm² by 22.5 Å, with a dipole correction. Its k-mesh is 2×2 shifted for structures and 3×3 shifted for energies, which are extrapolated from a Gaussian smearing of 0.2 eV. Each energy had a search for lower electronic states. rev-vdW-DF2's also tested for a magnet, and the other methods have spin only where it found one. In a bond or a structure the slab's atoms are marked (s) and the layer's (l), and z is from the slab's highest atom under the layer alone. Atoms count as bonded within 1.22 times the sum of their covalent radii plus 0.1 Å, and hollows of different stacking aren't told apart. Wavenumbers are with the slab held still, so by the reduced mass the stretch of a bond to one of its atoms is too low, by up to about half where that atom is much the lighter. The layer is held still too, so the stretch of a heavy atom's bond to one of its light atoms can be several times too low. The layer's copies are spectators, and whatever the equation names is added to them. Every structure has that same count, which stay whole on the slab but are arranged anew, and its energy is taken against the layer alone, as its own search arranged it, which needn't be the lowest way. What is added can squeeze the spectators into the rest of a small cell, which can cost more than on a wide face at this coverage. Only a metal atom that is added, bare or in a complex, may bond to spectators, and not if one of its ligands is their like. Any other bond to one counts as another species, and so as another step. Whether such a layer would form, or last at a process's temperature, isn't tested here.", "the_layer_alone_in_rev-vdW-DF2": {"copies_by_their_bonds": {"F to 2 Ir": 8, "F to 1 Ir": 6}}, "known_errors": ["Against 9 binding energies of H, O and small molecules on Ru, Rh and Ir, derived from measurements, the mean absolute error was 0.33 eV (29% of the mean size) in rev-vdW-DF2, 0.49 (43%) in r²SCAN+rVV10, 0.33 (29%) in optB88-vdW and 0.29 (25%) in RPBE. In rev-vdW-DF2, all of them were too strong. RPBE's error is mostly that of NH₃ and two alkanes, which it binds too weakly or not at all. In rev-vdW-DF2, 7 differences between them of over 0.2 eV (0.61 on average) were 25% off, and 100% had the right sign. So rev-vdW-DF2 missed our pass mark (0.2 eV and 25%, with differences under 50% off and 85% right in sign). Trends between faces are barely tested. No measured case had a halogen, a precursor or a large ligand, or was on Mo or a compound.", "That check is of clean faces. Among spectators only two values were checked, water's binding among O on Ru and CO's barrier to burning among O on Rh (with 0.44 of a layer, against the measured 0.5), and the mean absolute error was 0.18 eV (20% of the mean size) in rev-vdW-DF2, 0.33 (37%) in r²SCAN+rVV10, 0.18 (21%) in optB88-vdW and 0.27 (30%) in RPBE. These are too few for a pass.", "A lower arrangement may exist. A fragment that is no step's reactant has seldom had such a start.", "Of 161 random states and tops on covered faces, a search twice as long from another seed found one lower by over 0.1 eV for 29 (18%), by 1.12 eV at most, and only a higher one for 25. It found one for 1 of the 2 that had none.", "In 14 random cases with no spin in the narrower cells, VASP's r²SCAN+rVV10 gave the saddles' heights over their two ends within 0.008 eV of this program's on average (1.0% of their mean size), and 0.04 eV at worst."], "search": "The learned potential PET-MAD relaxed 68 starts, and then 32 changes to the lowest. Some were set aside, as it bonded to a spectator (9 starts); a spectator rose out of contact with the slab (3 starts). Another learned potential relaxed the lowest again. DFT relaxed 4 of the proposed structures.", "reaction": "0.5 H2(g) → H*", "its_energy_eV": {"covered": {"rev-vdW-DF2": -0.28, "r²SCAN+rVV10": -0.41, "optB88-vdW": -0.22, "RPBE": -0.08, "range": "0.33 eV, 133% of their mean size (0.19 eV without RPBE)", "signs": "agree"}, "clean": {"rev-vdW-DF2": -0.77, "r²SCAN+rVV10": -0.91, "optB88-vdW": -0.71, "RPBE": -0.65}}, "rise_from_the_clean_face_eV": {"rev-vdW-DF2": 0.49, "r²SCAN+rVV10": 0.5, "optB88-vdW": 0.5, "RPBE": 0.57, "range": "0.08 eV, 16% of their mean size (0.01 eV without RPBE)", "signs": "agree"}, "in_rev-vdW-DF2": {"bonded": "H to 2 Ir", "bonded_on_the_clean_face": "H to 2 Ir", "bonds_to_the_slab_Å": {"H1–Ir(s)": [1.71, 1.86]}, "bader_charge_e": -0.02, "work_function_eV": {"the_layer_alone": 7.7, "with_it": 7.73}, "wavenumbers_cm-1": "546 782 1581", "to_the_nearest_spectators_Å": ["H1–F(l) 2.50", "H1–F(l) 2.56", "H1–F(l) 2.62"], "structure_Å": "H1 0.00 0.00 0.11; Ir(s) 0.32 0.20 -1.56; Ir(s) -1.13 -1.47 -0.05; F(l) 0.26 -2.12 1.42; F(l) 2.35 0.53 0.99; F(l) -2.03 1.63 0.47"}, "run_times": ["a search for a fragment's layers with the learned potential PET-MAD (98 atoms): 3,313 s on 16 vCPUs (AMD EPYC).", "anneals by molecular dynamics, and relaxations with a learned potential, and not DFT (86 atoms): 99 s on one shared H100.", "relaxations with a learned potential, and not DFT, 2 runs (86 to 87 atoms): 1 to 2 s each on one shared H100.", "rev-vdW-DF2 relaxation of a slab in our DFT code, 9 runs (86 to 87 atoms): 56 to 168 s each on 16 vCPUs (AMD EPYC, Intel Xeon).", "rev-vdW-DF2 single point on a slab in our DFT code, with a search for lower electronic states, 4 runs (86 to 87 atoms): 24 to 608 s each on 16 vCPUs (AMD EPYC, Intel Xeon).", "a search for a fragment's poses with the learned potential PET-MAD (73 atoms): 38 s on 16 vCPUs (AMD EPYC).", "a search for a fragment's poses among spectators with the learned potential PET-MAD (87 atoms): 310 s on 16 vCPUs (AMD EPYC).", "r²SCAN+rVV10 single point on a slab in our DFT code, with a search for lower electronic states, 2 runs (86 to 87 atoms): 403 to 496 s each on 16 vCPUs (Intel Xeon).", "optB88-vdW single point on a slab in our DFT code, with a search for lower electronic states, 2 runs (86 to 87 atoms): 55 to 59 s each on 16 vCPUs (AMD EPYC, Intel Xeon).", "RPBE single point on a slab in our DFT code, with a search for lower electronic states, 2 runs (86 to 87 atoms): 57 to 62 s each on 16 vCPUs (AMD EPYC).", "rev-vdW-DF2 force constants of an adsorbate by finite differences in our DFT code (87 atoms): 148 s on 16 vCPUs (Intel Xeon)."]}